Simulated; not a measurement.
{"material": "amorphous SiO₂/largely crystalline HfO₂ with an oxide layer of 75% Lu and 25% P", "family": "dipole layers between amorphous silica and largely crystalline hafnia", "design": {"dopant": "Lu", "codopant": "P", "share": 25}, "added_cations_1e14_per_cm2": {"Lu": 5.44, "P": 1.81}, "method": "Learned potentials made this structure. NEP89 quenched the two films, and PET-MAD relaxed them, and then, with every mass set to 25 u, melted the middle of the stack at 5000 K, held it at 3200 K for 4.5 ps, cooled it to 1400 K in 9 ps and then to 100 K, and relaxed it. r²SCAN at 500 eV (PAW, Γ point, dipole correction) then relaxed it for up to 12 steps, towards 0.12 eV/Å. Atoms tagged 0 stayed where the potentials put them, and those tagged 2 moved as one body. The undoped stacks' and crystalline oxides' values were calculated beforehand in the DFT code, with the same PAW files. A threshold shift is the vacuum step of a blank, which is the same stack with a layer of HfO₂, less this stack's. In trials with P alone, no chain of bonds joined the silica to the hafnia in 3 of 16 cells. The shift of such a cell is that of two separate faces with the oxide between them, and not of a bonded gate stack.", "check_against_measurements": "This method missed its check: for six elements, differences between mean shifts were 0.32 V off, where 0.25 was allowed and predicting no change gives 0.44. That supports a large change's direction, and not its size. The other quantities are unchecked. No measured shift was compared for Lu. No measured shift was compared for P.", "limits": "There is no silicon channel, gate metal or fixed charge, and the layer was put at the interface by hand. The potentials have no explicit long-range electrostatics. PET-MAD's energies favour large dipoles more than r²SCAN's do, so it probably exaggerates differences between layers. The slab's free faces can set its gap. The melt's height is fixed by an assumed volume for each oxide, which the added thickness mostly repeats.", "note": "This is one small glass. Its step scatters from glass to glass by 0.6 to 1.2 V, depending on the layer, so only the mean of many is a prediction. A state's shares are as the DFT code divides it among the atoms, and another division would give other shares.", "zero_of_the_shifts": "The blank only adds HfO₂ to HfO₂, which should shift nothing, yet its vacuum step lies 0.26 ± 0.05 V from that of the stack with no layer, for an unknown cause. So the zero of these shifts is unsure by about that much, and those from the blank were mostly more negative than the measured ones.", "threshold_shift_of_all_cells_V": {"mean": -0.301, "standard_error": 0.088, "cells": 125, "mean_from_the_stack_with_no_layer": -0.046}, "r2SCAN": {"vacuum_step_hafnia_less_silica_eV": -0.961, "slab_gap_eV": 3.476, "highest_filled_state_shares": {"O": 0.95, "Si": 0.0, "Hf": 0.04, "Lu": 0.01, "P": 0.0}, "lowest_empty_state_shares": {"O": 0.43, "Si": 0.0, "Hf": 0.57, "Lu": 0.0, "P": 0.0}, "threshold_shift_V": -0.83, "largest_force_left_eV_per_angstrom": 0.066, "dopants": {"Lu": {"effective_coordination_number": 5.2, "oxygen_bond_angstrom": 2.2, "share_of_its_oxygens_on_Si": 0.46, "share_of_its_oxygens_on_Hf": 0.65}, "P": {"effective_coordination_number": 3.94, "oxygen_bond_angstrom": 1.534, "share_of_its_oxygens_on_Si": 0.25, "share_of_its_oxygens_on_Hf": 0.5}}, "Si_O_Si_bridges": 40, "oxygens_on_one_Si": 16, "O_O_bonds": 0}, "structure_from_the_learned_potentials": {"cell_angstrom": [10.5, 10.5, 30.0], "elements": "O O Si O Si O Si O O O O Si O Si O O Si O O O O O O Si O O O O Si O O O Si Si Si O O Si O O Si O Si O O Si Si O O Si O Si Si O Si Si O O O O O O O O O O O Si O O Si Si Hf O O Hf O Hf Hf O O O O O O Hf O Hf O O O O O Hf Hf O Hf Hf O O Hf Hf O O Hf Hf Hf O O Hf O Hf O O O O O O Hf Hf O O O Hf O Hf O O O O O O O O O O O O Hf O O O Hf Hf O Lu Lu O O O Lu P O O Lu O Lu O O O O O Lu O P O", "tags": "1110001100010010101011111100111101111010010011000101000010111001101101012222221122122222112122221221112112112121112222121212112111211111211211211111111111111111111111", "positions_angstrom": [[6.652, 2.362, 10.409], [3.088, 5.891, 10.082], [3.065, 6.255, 11.672], [10.055, 2.446, 9.281], [4.059, 4.326, 6.33], [10.076, 6.903, 8.122], [5.508, 0.543, 13.108], [6.622, 6.861, 13.509], [9.13, 8.247, 6.244], [6.52, 6.773, 8.085], [8.006, 0.011, 6.176], [4.466, 8.88, 10.999], [5.602, 4.932, 6.265], [1.937, 6.441, 6.023], [0.58, 7.59, 10.091], [5.473, 0.71, 6.913], [8.508, 4.583, 11.593], [7.048, 4.171, 8.317], [8.555, 5.21, 13.077], [9.766, 10.467, 8.029], [8.712, 0.679, 10.594], [5.63, 8.054, 10.234], [3.536, 9.661, 9.913], [3.009, 0.709, 9.747], [3.648, 1.63, 10.869], [9.544, 5.432, 10.66], [3.003, 5.303, 5.485], [2.064, 6.485, 7.648], [8.215, 6.786, 13.302], [7.062, 4.815, 10.889], [6.121, 4.092, 14.584], [5.408, 10.402, 14.585], [3.913, 1.186, 6.757], [9.552, 7.093, 10.587], [6.363, 3.83, 9.792], [5.109, 9.935, 12.01], [1.607, 6.093, 12.272], [9.46, 9.825, 6.539], [4.765, 3.969, 9.915], [7.665, 1.368, 8.37], [1.809, 9.397, 6.28], [8.257, 7.715, 9.804], [6.841, 5.403, 7.262], [6.835, 9.361, 8.289], [9.12, 7.532, 12.144], [0.91, 2.398, 10.23], [6.793, 7.977, 9.144], [0.389, 10.054, 5.755], [3.007, 0.001, 6.047], [6.985, 3.264, 15.664], [3.948, 2.685, 6.038], [3.314, 4.455, 9.366], [1.074, 7.456, 8.483], [0.328, 6.162, 5.718], [9.141, 1.09, 9.045], [9.542, 6.713, 6.596], [0.285, 0.296, 14.212], [3.537, 4.511, 7.811], [6.016, 2.268, 16.53], [8.689, 2.971, 11.934], [2.038, 3.535, 9.767], [3.166, 1.264, 8.202], [1.465, 8.93, 7.843], [0.86, 2.661, 11.826], [3.658, 7.759, 11.856], [2.218, 7.992, 5.518], [1.456, 8.402, 14.696], [7.737, 1.707, 11.401], [8.254, 5.712, 6.482], [1.391, 0.863, 9.945], [6.946, 0.243, 7.419], [0.684, 9.671, 15.261], [9.935, 8.998, 24.078], [2.931, 2.5, 22.509], [8.18, 4.904, 24.505], [8.183, 1.09, 22.99], [9.929, 2.502, 22.506], [4.682, 1.09, 22.993], [9.849, 2.828, 20.39], [4.475, 0.175, 17.03], [2.931, 7.748, 22.493], [1.183, 10.142, 24.51], [8.201, 0.82, 17.694], [8.186, 10.146, 24.511], [9.933, 5.221, 22.69], [6.433, 8.999, 24.082], [6.431, 10.475, 22.701], [1.184, 6.336, 22.973], [8.417, 1.421, 20.846], [4.544, 4.201, 18.437], [4.679, 10.146, 24.515], [6.321, 6.463, 18.753], [9.938, 7.748, 22.49], [2.933, 3.754, 24.091], [6.432, 3.757, 24.086], [8.18, 2.46, 24.462], [4.504, 2.322, 18.024], [9.931, 3.754, 24.088], [9.934, 10.475, 22.694], [9.126, 7.195, 14.652], [4.567, 6.119, 17.935], [9.165, 2.525, 17.217], [4.684, 2.458, 24.466], [6.343, 9.293, 18.546], [6.325, 7.819, 20.322], [1.183, 1.089, 22.988], [1.219, 0.103, 18.493], [3.259, 2.578, 16.483], [1.182, 7.7, 24.449], [9.813, 7.86, 20.37], [1.183, 4.898, 24.506], [5.088, 5.714, 14.28], [10.309, 6.271, 18.945], [4.79, 9.134, 20.753], [6.433, 5.222, 22.685], [8.185, 7.706, 24.444], [6.428, 2.501, 22.506], [2.934, 5.218, 22.692], [2.996, 7.622, 20.389], [8.183, 6.339, 22.971], [7.84, 4.178, 16.746], [4.684, 4.903, 24.507], [8.198, 6.547, 20.641], [2.932, 8.997, 24.081], [2.352, 9.425, 19.676], [7.51, 0.239, 19.49], [1.178, 2.455, 24.463], [4.67, 6.531, 20.847], [10.285, 9.37, 19.171], [0.058, 1.715, 18.951], [6.435, 7.751, 22.492], [2.872, 5.384, 15.041], [8.002, 9.082, 20.555], [3.98, 7.944, 18.513], [0.266, 2.335, 16.192], [2.998, 1.186, 18.906], [4.686, 7.705, 24.444], [5.157, 6.371, 16.107], [4.318, 9.977, 18.984], [2.932, 10.473, 22.697], [1.128, 7.049, 20.944], [5.679, 1.156, 19.377], [4.683, 6.337, 22.971], [1.786, 3.809, 15.79], [8.736, 3.627, 19.037], [8.172, 5.608, 18.41], [6.487, 10.485, 16.415], [8.654, 7.189, 17.104], [7.013, 1.048, 12.675], [0.82, 4.293, 20.114], [10.356, 2.354, 13.891], [1.021, 5.28, 18.942], [2.083, 2.478, 14.204], [8.243, 2.299, 15.219], [3.388, 0.904, 15.227], [7.448, 8.795, 15.569], [1.081, 6.398, 14.192], [4.015, 5.168, 12.507], [1.608, 10.33, 16.499], [0.293, 4.452, 14.611], [4.446, 1.744, 13.378], [9.853, 9.112, 16.112], [3.064, 2.983, 12.349], [0.925, 4.534, 17.605], [8.713, 8.088, 15.915], [2.39, 6.004, 18.971]]}, "structure_after_r2SCAN": {"cell_angstrom": [10.5, 10.5, 30.0], "elements": "O O Si O Si O Si O O O O Si O Si O O Si O O O O O O Si O O O O Si O O O Si Si Si O O Si O O Si O Si O O Si Si O O Si O Si Si O Si Si O O O O O O O O O O O Si O O Si Si Hf O O Hf O Hf Hf O O O O O O Hf O Hf O O O O O Hf Hf O Hf Hf O O Hf Hf O O Hf Hf Hf O O Hf O Hf O O O O O O Hf Hf O O O Hf O Hf O O O O O O O O O O O O Hf O O O Hf Hf O Lu Lu O O O Lu P O O Lu O Lu O O O O O Lu O P O", "tags": "1110001100010010101011111100111101111010010011000101000010111001101101012222221122122222112122221221112112112121112222121212112111211111211211211111111111111111111111", "positions_angstrom": [[6.735, 2.413, 10.443], [3.207, 5.934, 10.07], [3.229, 6.289, 11.668], [10.055, 2.446, 9.281], [4.059, 4.326, 6.33], [10.076, 6.903, 8.122], [5.676, 0.615, 13.128], [6.784, 7.107, 13.525], [9.13, 8.247, 6.244], [6.52, 6.773, 8.085], [8.006, 0.011, 6.176], [4.538, 8.949, 11.046], [5.602, 4.932, 6.265], [1.937, 6.441, 6.023], [0.617, 7.625, 10.072], [5.473, 0.71, 6.913], [8.54, 4.681, 11.601], [7.048, 4.171, 8.317], [8.628, 5.352, 13.07], [9.766, 10.467, 8.029], [8.762, 0.705, 10.603], [5.663, 8.09, 10.26], [3.584, 9.701, 9.962], [3.036, 0.735, 9.758], [3.708, 1.672, 10.836], [9.572, 5.494, 10.64], [3.003, 5.303, 5.485], [2.064, 6.485, 7.648], [8.36, 6.951, 13.288], [7.088, 4.879, 10.894], [6.361, 4.398, 14.648], [5.641, 10.59, 14.649], [3.913, 1.186, 6.757], [9.587, 7.148, 10.549], [6.401, 3.864, 9.813], [5.211, 9.982, 12.072], [1.764, 6.092, 12.245], [9.46, 9.825, 6.539], [4.795, 3.96, 9.918], [7.665, 1.368, 8.37], [1.809, 9.397, 6.28], [8.268, 7.74, 9.786], [6.841, 5.403, 7.262], [6.835, 9.361, 8.289], [9.239, 7.646, 12.092], [0.935, 2.443, 10.23], [6.793, 7.977, 9.144], [0.389, 10.054, 5.755], [3.007, 0.001, 6.047], [7.329, 3.645, 15.695], [3.948, 2.685, 6.038], [3.353, 4.482, 9.366], [1.074, 7.456, 8.483], [0.328, 6.162, 5.718], [9.141, 1.09, 9.045], [9.542, 6.713, 6.596], [0.474, 0.583, 14.237], [3.537, 4.511, 7.811], [6.433, 2.586, 16.564], [8.77, 3.077, 11.924], [2.05, 3.59, 9.737], [3.166, 1.264, 8.202], [1.465, 8.93, 7.843], [0.955, 2.74, 11.821], [3.739, 7.819, 11.898], [2.218, 7.992, 5.518], [1.76, 8.699, 14.524], [7.851, 1.782, 11.418], [8.254, 5.712, 6.482], [1.423, 0.905, 9.968], [6.946, 0.243, 7.419], [1.009, 9.932, 15.191], [10.43, 9.558, 24.08], [3.427, 3.06, 22.511], [8.676, 5.464, 24.506], [8.679, 1.65, 22.991], [10.425, 3.062, 22.508], [5.178, 1.65, 22.994], [10.341, 3.267, 20.377], [4.838, 0.574, 17.061], [3.427, 8.308, 22.494], [1.679, 10.702, 24.512], [8.606, 1.212, 17.72], [8.682, 10.706, 24.512], [10.429, 5.781, 22.692], [6.929, 9.559, 24.084], [6.927, 11.035, 22.702], [1.68, 6.896, 22.974], [8.861, 1.923, 20.853], [4.958, 4.627, 18.466], [5.175, 10.706, 24.517], [6.753, 6.911, 18.748], [10.434, 8.308, 22.492], [3.429, 4.314, 24.092], [6.928, 4.317, 24.088], [8.676, 3.02, 24.464], [4.886, 2.771, 18.0], [10.427, 4.315, 24.09], [10.43, 11.035, 22.696], [9.344, 7.414, 14.58], [4.967, 6.549, 17.996], [9.524, 2.91, 17.222], [5.18, 3.018, 24.468], [6.77, 9.763, 18.564], [6.779, 8.308, 20.293], [1.679, 1.649, 22.99], [1.638, 0.512, 18.414], [3.706, 3.001, 16.392], [1.678, 8.26, 24.45], [10.282, 8.319, 20.356], [1.679, 5.458, 24.508], [5.24, 5.96, 14.302], [10.769, 6.706, 18.918], [5.253, 9.624, 20.775], [6.929, 5.782, 22.686], [8.681, 8.266, 24.446], [6.924, 3.061, 22.507], [3.43, 5.779, 22.694], [3.457, 8.115, 20.4], [8.679, 6.899, 22.972], [8.155, 4.568, 16.783], [5.18, 5.463, 24.508], [8.666, 7.028, 20.628], [3.428, 9.557, 24.082], [2.782, 9.902, 19.67], [7.911, 0.73, 19.531], [1.674, 3.015, 24.465], [5.145, 7.033, 20.852], [10.756, 9.759, 19.093], [0.514, 2.083, 19.011], [6.93, 8.312, 22.494], [3.119, 5.714, 14.929], [8.479, 9.564, 20.524], [4.458, 8.414, 18.553], [0.669, 2.637, 16.294], [3.373, 1.653, 18.851], [5.182, 8.265, 24.446], [5.351, 6.669, 16.107], [4.728, 10.462, 19.022], [3.428, 11.033, 22.698], [1.596, 7.528, 20.943], [6.078, 1.637, 19.38], [5.179, 6.898, 22.973], [2.12, 4.124, 15.763], [9.223, 4.028, 19.007], [8.59, 6.0, 18.471], [6.847, 10.809, 16.454], [8.978, 7.448, 17.034], [7.18, 1.097, 12.7], [1.303, 4.739, 20.076], [10.604, 2.634, 13.918], [1.494, 5.732, 18.912], [2.336, 2.746, 14.203], [8.615, 2.719, 15.223], [3.704, 1.199, 15.271], [7.806, 9.134, 15.547], [1.276, 6.664, 14.126], [4.237, 5.255, 12.474], [1.97, 10.59, 16.408], [0.54, 4.736, 14.671], [4.643, 1.856, 13.308], [10.239, 9.28, 16.055], [3.239, 3.092, 12.291], [1.45, 4.992, 17.572], [9.035, 8.345, 15.848], [2.849, 6.486, 18.967]]}, "run_times": ["melt and quench of 2 cells with the learned potential PET-MAD, 64 runs (166 atoms): 4,031 to 7,036 s each on 4 vCPUs (AMD EPYC).", "r²SCAN relaxation, 126 runs (166 atoms): 109 to 1,159 s each on 16 vCPUs (AMD EPYC, Intel Xeon).", "HSE06 single point, 4 runs (166 atoms): 487 to 1,197 s each on 16 vCPUs (AMD EPYC, Intel Xeon)."]}